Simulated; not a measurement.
{"title": "SiH₂Cl₂(g) + NH₂* → NH(SiH₂Cl)* + HCl(g), at a surface Ga atom on GaN(10-10)", "sort": "exchange with a surface group", "process": "epitaxy on GaN from the vapour, or its doping, pretreatment or contamination", "equation": "SiH₂Cl₂(g) + NH₂* → NH(SiH₂Cl)* + HCl(g)", "surface": "GaN(10-10): the unreconstructed m-plane. It is clean but for the reacting site. The site is two bonded surface atoms (Ga and N), of which the first bears NH₂ and the second H. The step takes place at the first of those two atoms. In the equation, * marks a group on the surface.", "molecules": ["dichlorosilane"], "series": [{"series": "exchange with a surface group, as the reaction changes (crystal: GaN; face: (10-10); cover of the other sites: none; other atom's group: H; at a surface Ga atom)", "what_changes": "the reaction", "here": "SiH₂Cl₂(g) + NH₂* → NH(SiH₂Cl)* + HCl(g)"}, {"series": "exchange with a surface group, as the crystal changes (reaction: SiH₂Cl₂(g) + NH₂* → NH(SiH₂Cl)* + HCl(g); face: (10-10); cover of the other sites: none; other atom's group: H)", "what_changes": "the crystal", "here": "GaN, at a surface Ga atom"}], "method": {"slab": "The slab has 6 atomic layers, and was built at the bulk's r²SCAN+rVV10 lattice constants. Its lowest two layers are held, as is the underside's ending of H. The top's reconstruction and cover were chosen, and weren't tested against others. For this record DFT relaxed all but the 48 held atoms of the slab's 116 (Ga₄₈N₄₉H₁₉), in a periodic cell of 12.71 by 10.35 Å at 90° (1.32 nm²) that is 25 Å high.", "dft": "Plane-wave PAW DFT in our DFT code, with a cutoff of 510 eV (around which the plane waves fade out), a 2×2 mesh of k-points shifted from Γ by 0.5 and 0.5 of a step, Gaussian smearing of 0.02 eV and a dipole correction. Each gas is one molecule in a box, at the same cutoff. Structures were converged on r²SCAN+rVV10's own forces, to 0.03 eV/Å unless a doubt says otherwise, by our optimiser, in which a learned potential only chooses the next point. Each energy is then a single point with a search for lower electronic states, magnetic ones included. The values in HSE06-D3(BJ), rev-vdW-DF2, RPBE and ωB97M-V are such single points on r²SCAN+rVV10's structures, and not those methods' own minima or saddles. RPBE has no dispersion term, so can put a state that dispersion binds, as it does a large adsorbed molecule, far too high.", "search": "Paths were searched with the potential PET-MAD (PET-MAD-S 1.6, learned from r²SCAN without spin), with D3(BJ) added. From 4 choices of reacting atoms it relaxed 112 poses with the bonds half made, tried to climb from 20 of them to saddles, and drove the bonds from 10 other starts, and found 8 paths, repeats included. The choices were of these sorts: the two bonds swap partners; the molecule's Si atom gives one of its own H atoms to the leaving group, and takes the surface's. 3 of the lowest paths were then tried in DFT. The record gives one that runs downhill from the gas if there is one, and otherwise the lowest, preferring those without side reactions. Each saddle has a negative curvature in DFT, and was followed down on both sides. A lower path, or another reaction altogether, may exist. Any barrier between the gas and the path's start wasn't searched for in DFT.", "zero_point_terms": "They are harmonic, from the vibrations of 9 atoms at and around the reacting bonds, with all the others held. Each is for r²SCAN+rVV10's own states, and needn't suit a method whose value is between others.", "warnings": "The optimiser's points go through the program's interface for dynamics, which can warn of a trajectory's energy whenever the search jumps to an unrelated structure. A real change of electronic state at a given structure shows against its single point, and is then listed as a doubt."}, "known_errors": ["This sort of step hasn't been checked against measurements. Where 17 of our saddles' energies from the gas were set against experiments, mostly for small molecules on silicon and metals, r²SCAN+rVV10 was off by 0.38 eV on average (70% of their mean size), and too low in 16. On the same structures the error was 0.30 eV (55%) in rev-vdW-DF2, 0.28 eV (51%) in RPBE.", "In 94 random steps of this kind, a second search with two to four times the tries found a path more than 0.1 eV lower, or one with no barrier, in 6, where barriers averaged 1.0 eV. Six slower ones hadn't ended, and neither search can find a mechanism that wasn't among its routes.", "On our structures, mostly of non-metals, VASP's single points repeated 133 of r²SCAN+rVV10's barriers to 0.008 eV on average (1% of their mean size), and 159 reaction energies to 0.012 eV (1%). A finer k-mesh moved such values by under 0.01 eV on average (under 1%), and by 0.17 eV at most.", "Energies are electronic ones, extrapolated to no smearing, with no zero-point, thermal or entropy terms and no spin–orbit coupling. They hold for this slab and coverage, and the slab's size wasn't varied for this case."], "doubts": ["Some of these results are doubtful; see the notes after them."], "reacting_bonds": {"site_and_mechanism": "the two bonds swap partners", "bonds_to_form": ["Si117–N114", "Cl118–H115"], "bonds_to_break": ["Si117–Cl118", "N114–H115"]}, "outcome": "Two saddles were found on the path. The path's largest rise is from intermediate 2 to the products apart.", "values": [{"quantity": "barrier", "definition": "The energy of saddle 2 less that of intermediate 2. It's the path's largest rise from a minimum to a later saddle.", "eV": {"r²SCAN+rVV10": 1.57, "HSE06-D3(BJ)": 1.62, "rev-vdW-DF2": 1.49, "RPBE": 1.32, "ωB97M-V": 1.53}, "agreement": "The slab's 4 methods with dispersion span 0.13 eV, or 8% of r²SCAN+rVV10's value.", "zero_point_term_to_add_eV": {"r²SCAN+rVV10": -0.13}}, {"quantity": "saddle's energy from the gas", "definition": "The energy of saddle 2 less that of the reactants apart. It's negative where the saddle lies below the gas's level.", "eV": {"r²SCAN+rVV10": -0.57, "HSE06-D3(BJ)": -0.75, "rev-vdW-DF2": -0.4, "RPBE": 0.3, "ωB97M-V": -0.64}, "agreement": "The slab's 4 methods with dispersion agree on the sign, and span 0.35 eV, or 61% of r²SCAN+rVV10's value. RPBE, without dispersion, has the opposite sign to r²SCAN+rVV10.", "zero_point_term_to_add_eV": {"r²SCAN+rVV10": -0.11}}, {"quantity": "reverse barrier, out of an earlier well", "definition": "The energy of saddle 1 less that of intermediate 2. It's the largest such rise on the way back from the path's end. Intermediate 2 comes before the step's own change is complete, and from the path's end back to it the largest rise is only 0.10 eV in r²SCAN+rVV10.", "eV": {"r²SCAN+rVV10": 1.18, "HSE06-D3(BJ)": 1.2, "rev-vdW-DF2": 1.12, "RPBE": 0.99, "ωB97M-V": 1.17}, "agreement": "The slab's 4 methods with dispersion span 0.08 eV, or 7% of r²SCAN+rVV10's value.", "zero_point_term_to_add_eV": {"r²SCAN+rVV10": 0.03}}, {"quantity": "largest rise", "definition": "Each method's own largest rise from one state to a later one, between the reactants and the products, among the states that it calculated. In r²SCAN+rVV10 it's from intermediate 2 to the products apart.", "eV": {"r²SCAN+rVV10": 1.79, "HSE06-D3(BJ)": 1.85, "rev-vdW-DF2": 1.66, "RPBE": 1.32, "ωB97M-V": 1.72}, "agreement": "The slab's 4 methods with dispersion span 0.19 eV, or 11% of r²SCAN+rVV10's value.", "zero_point_term_to_add_eV": {"r²SCAN+rVV10": -0.15}}, {"quantity": "adsorption energy", "definition": "The energy of the path's start less that of the reactants apart. It's negative where the gas binds. In that state N114–Si117 formed already, though none of the step's bonds has parted. The value includes a change of the surface's own, in which Ga3–N114 parted. Only places near the reacting sites were searched.", "eV": {"r²SCAN+rVV10": -1.05, "HSE06-D3(BJ)": -1.26, "rev-vdW-DF2": -0.84, "RPBE": -0.11, "ωB97M-V": -1.1}, "agreement": "The slab's 4 methods with dispersion agree on the sign, and span 0.42 eV, or 40% of r²SCAN+rVV10's value. RPBE, without dispersion, has the same sign as r²SCAN+rVV10.", "zero_point_term_to_add_eV": {"r²SCAN+rVV10": 0.05}}, {"quantity": "reaction energy", "definition": "The energy of the products apart less that of the reactants apart. It's negative where the step releases energy. The surface after was relaxed from this path's end, and may not be in its lowest form.", "eV": {"r²SCAN+rVV10": -0.35, "HSE06-D3(BJ)": -0.52, "rev-vdW-DF2": -0.22, "RPBE": 0.27, "ωB97M-V": -0.46}, "agreement": "The slab's 4 methods with dispersion agree on the sign, and span 0.30 eV, or 86% of r²SCAN+rVV10's value. RPBE, without dispersion, has the opposite sign to r²SCAN+rVV10.", "zero_point_term_to_add_eV": {"r²SCAN+rVV10": -0.13}}, {"quantity": "reaction energy before anything leaves", "definition": "The energy of the path's end less that of the reactants apart.", "eV": {"r²SCAN+rVV10": -0.67, "HSE06-D3(BJ)": -0.84, "rev-vdW-DF2": -0.51, "RPBE": 0.24, "ωB97M-V": -0.71}, "agreement": "The slab's 4 methods with dispersion agree on the sign, and span 0.33 eV, or 49% of r²SCAN+rVV10's value. RPBE, without dispersion, has the opposite sign to r²SCAN+rVV10.", "zero_point_term_to_add_eV": {"r²SCAN+rVV10": -0.09}}, {"quantity": "desorption energy of what leaves", "definition": "The energy of the products apart less that of the path's end. It includes the surface's relaxation afterwards, and no barrier to it was searched for.", "eV": {"r²SCAN+rVV10": 0.32, "HSE06-D3(BJ)": 0.33, "rev-vdW-DF2": 0.29, "RPBE": 0.03, "ωB97M-V": 0.26}, "agreement": "The slab's 4 methods with dispersion agree on the sign, and span 0.07 eV, or 22% of r²SCAN+rVV10's value.", "zero_point_term_to_add_eV": {"r²SCAN+rVV10": -0.04}}], "rate_constants": {"about": "log₁₀ of rates in s⁻¹ over one saddle at one site, by harmonic transition-state theory. Each takes its method's energies, and r²SCAN+rVV10's quantum vibrations of the atoms that the zero-point terms cover, with those under 50 cm⁻¹ raised to that. The spread is that of the methods with dispersion. It isn't the whole error, since tunnelling, other paths, anharmonic motion and the other atoms' entropy are left out. None is given where a barrier is too low for the theory, or from a molecule that the method binds by under 3kT. They haven't been checked against measurements, and aren't rates of growth or etching.", "tables": [{"of": "From the gas over saddle 2. It's for a free site and an ideal gas at 1 Torr, and holds while adsorbed molecules mostly desorb again. None is given where they would mostly fill the site. The products lie above this saddle, so the whole step can be far slower.", "rates": [{"celsius": 900, "log10_per_second": {"r²SCAN+rVV10": null, "HSE06-D3(BJ)": null, "rev-vdW-DF2": 4.4, "RPBE": 1.4, "ωB97M-V": null}}, {"celsius": 1100, "log10_per_second": {"r²SCAN+rVV10": null, "HSE06-D3(BJ)": null, "rev-vdW-DF2": 4.3, "RPBE": 1.7, "ωB97M-V": null}}]}, {"of": "From intermediate 2 over saddle 2. The products lie above this saddle, so the whole step can be far slower.", "rates": [{"celsius": 700, "log10_per_second": {"r²SCAN+rVV10": 6.6, "HSE06-D3(BJ)": 6.3, "rev-vdW-DF2": 7.0, "RPBE": 7.8, "ωB97M-V": 6.8}, "spread_in_decades": 0.7}, {"celsius": 900, "log10_per_second": {"r²SCAN+rVV10": 7.9, "HSE06-D3(BJ)": 7.7, "rev-vdW-DF2": 8.3, "RPBE": 9.0, "ωB97M-V": 8.1}, "spread_in_decades": 0.6}, {"celsius": 1100, "log10_per_second": {"r²SCAN+rVV10": 8.9, "HSE06-D3(BJ)": 8.7, "rev-vdW-DF2": 9.2, "RPBE": 9.8, "ωB97M-V": 9.0}, "spread_in_decades": 0.5}]}, {"of": "Backwards from intermediate 2 over saddle 1.", "rates": [{"celsius": 700, "log10_per_second": {"r²SCAN+rVV10": 6.3, "HSE06-D3(BJ)": 6.2, "rev-vdW-DF2": 6.6, "RPBE": 7.3, "ωB97M-V": 6.3}, "spread_in_decades": 0.4}, {"celsius": 900, "log10_per_second": {"r²SCAN+rVV10": 7.3, "HSE06-D3(BJ)": 7.3, "rev-vdW-DF2": 7.6, "RPBE": 8.2, "ωB97M-V": 7.4}, "spread_in_decades": 0.3}, {"celsius": 1100, "log10_per_second": {"r²SCAN+rVV10": 8.1, "HSE06-D3(BJ)": 8.0, "rev-vdW-DF2": 8.3, "RPBE": 8.8, "ωB97M-V": 8.1}, "spread_in_decades": 0.3}]}]}, "notes": ["The search met a form of the surface 0.08 eV below the one that it began from, and energies count from the lower. A state that doesn't share that form may be too high by about as much.", "Where two minima follow each other on the path, the saddle between them wasn't located. They can differ in conformation or in bonding.", "A separate search over sites and conformers found no product of this equation alone that lies more than 0.05 eV below this path's."], "states": {"about": "All of these are r²SCAN+rVV10's, unless a key names another method. An atom's number is its place in the cell, and a bonded neighbour is any atom within about 1.3 times the sum of the covalent radii, which at a saddle can be a mere contact. Energies count from the surface before the step, with any arriving gas far away. An imaginary wavenumber is from DFT's curvature along a direction that the optimiser's model gave, so its size is a lower limit. Stiff vibrations are the harmonic ones above 1300 cm⁻¹, of the atoms around the reacting bonds alone. A slab's gap and edges are those of the whole thin slab at its k-points, surface states and underside included, so they aren't the material's own. Those points omit Γ, so they can overstate even the slab's gap, and serve only to compare states. Where a molecule has no bound empty level, its LUMO is a state of its box. The dipole is the whole cell's, and is positive where its positive end is on top.", "in_order": [{"state": "the surface before the step", "is": "a minimum", "lengths_Å": {"N114–H115": 1.02}, "stiff_vibrations_per_cm": [1560, 3440, 3539], "bonded_neighbours_Å": {"N114": "H116 1.02, H115 1.02, Ga2 2.02, Ga3 2.15", "H115": "N114 1.02"}, "bader_charges_e": {"N114": -1.27, "H115": 0.39}, "gap_eV": {"r²SCAN+rVV10": 2.52, "HSE06-D3(BJ)": 3.35}, "band_edges_from_the_vacuum_eV": {"r²SCAN+rVV10": {"highest_filled": -5.25, "lowest_empty": -2.73}, "HSE06-D3(BJ)": {"highest_filled": -5.68, "lowest_empty": -2.33}}, "dipole_e_Å": 0.55}, {"state": "the arriving gas", "is": "a molecule of SiH₂Cl₂", "lengths_Å": {"Si117–Cl118": 2.04}, "stiff_vibrations_per_cm": [2268, 2280], "bonded_neighbours_Å": {"Si117": "H120 1.47, H121 1.47, Cl118 2.04, Cl119 2.04", "Cl118": "Si117 2.04"}, "bader_charges_e": {"Si117": 2.91, "Cl118": -0.78}, "homo_lumo_gap_eV": {"r²SCAN+rVV10": 7.38, "HSE06-D3(BJ)": 8.03}}, {"state": "the path's start", "is": "a minimum", "energy_eV": -1.05, "lengths_Å": {"Si117–N114": 2.0, "Cl118–H115": 2.87, "Si117–Cl118": 2.21, "N114–H115": 1.03}, "stiff_vibrations_per_cm": [1584, 2186, 2241, 3357, 3463], "bonded_neighbours_Å": {"N114": "H116 1.02, H115 1.03, Ga2 1.96, Si117 2.00", "H115": "N114 1.03", "Si117": "H120 1.47, H121 1.48, N114 2.00, Cl119 2.14, Cl118 2.21", "Cl118": "Si117 2.21, Ga1 2.42"}, "bader_charges_e": {"N114": -1.41, "H115": 0.42, "Si117": 2.91, "Cl118": -0.71, "sum over the atoms from the gas": 0.04}, "gap_eV": {"r²SCAN+rVV10": 2.62, "HSE06-D3(BJ)": 3.47}, "dipole_e_Å": -0.18, "other_bonds_since_the_reactants": "Ga1–Cl118 formed, and Ga3–N114 parted"}, {"state": "saddle 1", "is": "a saddle", "energy_eV": -0.96, "lengths_Å": {"Si117–N114": 1.94, "Cl118–H115": 2.8, "Si117–Cl118": 2.33, "N114–H115": 1.03}, "angles_deg": {"Cl118–Si117–N114": 83, "H115–N114–Si117": 115, "Si117–Cl118–H115": 59, "N114–H115–Cl118": 83}, "imaginary_wavenumber_per_cm": 146, "stiff_vibrations_per_cm": [1590, 2165, 2241, 3322, 3462], "bonded_neighbours_Å": {"N114": "H116 1.02, H115 1.03, Si117 1.94, Ga2 1.98", "H115": "N114 1.03", "Si117": "H121 1.48, H120 1.49, N114 1.94, Cl119 2.13, Cl118 2.33", "Cl118": "Si117 2.33, Ga1 2.37"}, "bader_charges_e": {"N114": -1.45, "H115": 0.43, "Si117": 2.9, "Cl118": -0.69}, "gap_eV": {"r²SCAN+rVV10": 2.57, "HSE06-D3(BJ)": 3.42}, "dipole_e_Å": -0.19, "other_bonds_since_the_reactants": "Ga1–Cl118 formed, and Ga3–N114 parted"}, {"state": "intermediate 1", "is": "a minimum", "energy_eV": -2.1, "lengths_Å": {"Si117–N114": 1.75, "Cl118–H115": 2.25, "Si117–Cl118": 4.57, "N114–H115": 1.03}, "other_bonds_since_the_reactants": "Ga1–Cl118 formed, and Ga3–N114 parted"}, {"state": "intermediate 2", "is": "a minimum", "energy_eV": -2.14, "lengths_Å": {"Si117–N114": 1.75, "Cl118–H115": 2.23, "Si117–Cl118": 4.54, "N114–H115": 1.04}, "stiff_vibrations_per_cm": [1581, 2161, 2278, 2577, 3175], "bonded_neighbours_Å": {"N114": "H115 1.04, H116 1.07, Si117 1.75, Ga2 2.03", "H115": "N114 1.04", "Si117": "H120 1.47, H121 1.49, N114 1.75, Cl119 2.04", "Cl118": "Ga1 2.23"}, "bader_charges_e": {"N114": -1.68, "H115": 0.46, "Si117": 2.96, "Cl118": -0.67}, "gap_eV": {"r²SCAN+rVV10": 2.38, "HSE06-D3(BJ)": 3.23}, "dipole_e_Å": 0.32, "other_bonds_since_the_reactants": "Ga1–Cl118 formed, and Ga3–N114 parted"}, {"state": "saddle 2", "is": "a saddle", "energy_eV": -0.57, "lengths_Å": {"Si117–N114": 1.68, "Cl118–H115": 1.31, "Si117–Cl118": 4.16, "N114–H115": 2.38}, "angles_deg": {"Cl118–Si117–N114": 51, "H115–N114–Si117": 89, "Si117–Cl118–H115": 12, "N114–H115–Cl118": 130}, "imaginary_wavenumber_per_cm": 404, "stiff_vibrations_per_cm": [2229, 2249, 2588, 3488], "bonded_neighbours_Å": {"N114": "H116 1.02, Si117 1.68, Ga2 1.88", "H115": "Cl118 1.31", "Si117": "H120 1.48, H121 1.48, N114 1.68, Cl119 2.10", "Cl118": "H115 1.31, Ga1 2.53"}, "bader_charges_e": {"N114": -1.81, "H115": 0.38, "Si117": 2.96, "Cl118": -0.34}, "gap_eV": {"r²SCAN+rVV10": 2.7, "HSE06-D3(BJ)": 3.54}, "dipole_e_Å": 0.17, "other_bonds_since_the_reactants": "Ga1–Cl118 formed, and Ga3–N114 parted"}, {"state": "the path's end", "is": "a minimum", "energy_eV": -0.67, "lengths_Å": {"Si117–N114": 1.67, "Cl118–H115": 1.33, "Si117–Cl118": 4.02, "N114–H115": 3.11}, "stiff_vibrations_per_cm": [2233, 2256, 2312, 3517], "bonded_neighbours_Å": {"N114": "H116 1.01, Si117 1.67, Ga2 1.88", "H115": "Cl118 1.33", "Si117": "H120 1.48, H121 1.48, N114 1.67, Cl119 2.14", "Cl118": "H115 1.33, Ga1 2.51"}, "bader_charges_e": {"N114": -1.81, "H115": 0.38, "Si117": 2.95, "Cl118": -0.37}, "gap_eV": {"r²SCAN+rVV10": 2.71, "HSE06-D3(BJ)": 3.55}, "dipole_e_Å": 0.32, "other_bonds_since_the_reactants": "Ga1–Cl118 formed, and Ga3–N114 parted"}, {"state": "the surface after the step", "is": "a minimum", "lengths_Å": {"Si117–N114": 1.67}, "stiff_vibrations_per_cm": [2250, 2263, 3428], "bonded_neighbours_Å": {"N114": "H116 1.02, Si117 1.67, Ga2 1.89", "Si117": "H120 1.48, H121 1.48, N114 1.67, Cl119 2.18"}, "bader_charges_e": {"N114": -1.8, "Si117": 2.93}, "gap_eV": {"r²SCAN+rVV10": 2.68, "HSE06-D3(BJ)": 3.51}, "band_edges_from_the_vacuum_eV": {"r²SCAN+rVV10": {"highest_filled": -5.55, "lowest_empty": -2.87}, "HSE06-D3(BJ)": {"highest_filled": -5.99, "lowest_empty": -2.48}}, "dipole_e_Å": 0.38, "other_bonds_since_the_reactants": "Ga1–Cl119 formed, and Ga3–N114 parted"}, {"state": "the leaving gas", "is": "a molecule of HCl", "lengths_Å": {"Cl118–H115": 1.28}, "stiff_vibrations_per_cm": [2973], "bonded_neighbours_Å": {"H115": "Cl118 1.28", "Cl118": "H115 1.28"}, "bader_charges_e": {"H115": 0.29, "Cl118": -0.29}, "homo_lumo_gap_eV": {"r²SCAN+rVV10": 7.78, "HSE06-D3(BJ)": 8.29}}]}, "structures": {"about": "Positions in Å of the reacting groups and the atoms that hold them, with the vacuum along +z. The slab is periodic in its plane, so two bonded atoms may be printed a cell apart. The minima and saddles are r²SCAN+rVV10's.", "the path's start": "Ga1 1.61 2.68 13.80; Ga2 4.74 2.55 13.90; N114 4.64 1.96 15.77; H115 4.52 0.95 15.71; H116 5.56 2.09 16.19; Si117 3.41 2.85 17.07; Cl118 1.79 1.77 16.03; Cl119 1.99 3.84 18.34; H120 4.02 2.04 18.14; H121 3.97 4.13 16.58", "saddle 1": "Ga1 1.61 2.67 13.83; Ga2 4.74 2.55 13.88; N114 4.66 1.89 15.74; H115 4.44 0.89 15.61; H116 5.61 1.87 16.12; Si117 3.63 2.78 17.13; Cl118 1.83 1.80 16.03; Cl119 2.27 3.13 18.72; H120 4.71 2.41 18.08; H121 3.74 4.13 16.54", "saddle 2": "Ga1 1.60 2.69 13.76; Ga2 4.77 2.55 13.94; N114 4.82 2.00 15.75; H115 2.59 2.38 16.49; H116 4.76 0.99 15.82; Si117 5.37 2.88 17.08; Cl118 1.47 1.80 16.13; Cl119 3.76 3.73 18.12; H120 6.09 2.06 18.07; H121 6.16 4.05 16.64", "the path's end": "Ga1 1.60 2.68 13.76; Ga2 4.77 2.54 13.94; N114 4.91 2.02 15.74; H115 2.03 2.76 16.65; H116 4.75 1.02 15.86; Si117 5.09 2.99 17.09; Cl118 1.41 1.73 16.08; Cl119 3.30 4.08 17.55; H120 5.40 2.25 18.33; H121 6.02 4.12 16.84"}, "notes_on_the_results": {"doubts": ["As relaxed, the surface differs from the surface as it was built and described: it has gained 1 Ga–N bond.", "Another proposed path, which might be lower, came to nothing in DFT. It reacted in another way first.", "One of the potential's lowest adsorbed complexes reacted as DFT relaxed it, by this step or another, so there may be a way with no barrier, or a deeper well before the saddle.", "The barrier counts from a well 1.09 eV below the whole adsorbed gas, in which a ligand has passed to the surface (Ga1–Cl118 formed). It isn't that of a direct exchange."]}, "run_times": ["relaxations with the learned potential PET-MAD and D3(BJ) (116 atoms): 81 s on 8 vCPUs (AMD EPYC).", "search for the step's paths with the learned potential PET-MAD and D3(BJ) (121 atoms): 4,381 s on 16 vCPUs (AMD EPYC).", "r²SCAN+rVV10 relaxation in our DFT code, with the learned potential PET-MAD choosing the steps, 9 runs (116 to 121 atoms): 56 to 396 s each on 16 vCPUs (AMD EPYC, Intel Xeon).", "r²SCAN+rVV10 single point in our DFT code, with a search for lower electronic states, 15 runs (116 to 121 atoms): 98 to 386 s each on 16 vCPUs (AMD EPYC, Intel Xeon).", "r²SCAN+rVV10 relaxation of a molecule in our DFT code, with the learned potential PET-MAD choosing the steps, 2 runs (2 to 5 atoms): 17 to 43 s each on 8 vCPUs (AMD EPYC, Intel Xeon).", "r²SCAN+rVV10 single point of a molecule in our DFT code, with a search for lower electronic states, 2 runs (2 to 5 atoms): 18 to 21 s each on 8 vCPUs (AMD EPYC, AMD EPYC 9755).", "r²SCAN+rVV10 search for saddles and their ends in our DFT code, with the learned potential PET-MAD choosing the steps (121 atoms): 3,058 s on 16 vCPUs (Intel Xeon).", "search for the lowest product with the learned potential PET-MAD and D3(BJ) (121 atoms): 216 s on 16 vCPUs (Intel Xeon).", "rev-vdW-DF2 single point of a molecule in our DFT code, with a search for lower electronic states, 2 runs (2 to 5 atoms): 11 to 17 s each on 8 vCPUs (AMD EPYC, AMD EPYC 9755).", "RPBE single point of a molecule in our DFT code, with a search for lower electronic states, 2 runs (2 to 5 atoms): 7 to 8 s each on 8 vCPUs (AMD EPYC, AMD EPYC 9755).", "HSE06-D3(BJ) single point of a molecule in our DFT code, with a search for lower electronic states, 2 runs (2 to 5 atoms): 16 to 39 s each on 8 vCPUs (AMD EPYC, Intel Xeon).", "ωB97M-V single point of a molecule in our DFT code, with a search for lower electronic states, 2 runs (2 to 5 atoms): 42 to 47 s each on 8 vCPUs (AMD EPYC, AMD EPYC 9755).", "rev-vdW-DF2 single point in our DFT code, with a search for lower electronic states (116 atoms): 136 s on 16 vCPUs (AMD EPYC).", "RPBE single point in our DFT code, with a search for lower electronic states (116 atoms): 95 s on 16 vCPUs (AMD EPYC).", "HSE06-D3(BJ) single point in our DFT code, with a search for lower electronic states (116 atoms): 28 s on one H100.", "ωB97M-V single point in our DFT code, with a search for lower electronic states (116 atoms): 64 s on one H100.", "rev-vdW-DF2 single points on 6 structures in our DFT code, with a search for lower electronic states (121 atoms): 771 s on 16 vCPUs (Intel Xeon).", "RPBE single points on 6 structures in our DFT code, with a search for lower electronic states (121 atoms): 846 s on 16 vCPUs (AMD EPYC 9755).", "HSE06-D3(BJ) single points on 6 structures in our DFT code, with a search for lower electronic states (121 atoms): 149 s on one H100.", "ωB97M-V single points on 6 structures in our DFT code, with a search for lower electronic states (121 atoms): 369 s on one H100.", "r²SCAN+rVV10 force constants by finite differences in our DFT code, 7 runs (116 to 121 atoms): 304 to 1,648 s each on 16 vCPUs (AMD EPYC, Intel Xeon).", "r²SCAN+rVV10 force constants by finite differences in our DFT code, 2 runs (2 to 5 atoms): 58 to 68 s each on 8 vCPUs (AMD EPYC, Intel Xeon)."]}